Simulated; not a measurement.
{"formula": "Cs", "space_group": "Fm-3m", "property": "cell", "units": {"volume": "Å³ per atom", "a": "Å"}, "notes": ["A calculated cell leaves out zero-point and thermal expansion, unless its method names them.", "A method without structure_from relaxed the crystal itself. Its time sums all of its runs on this crystal, with any search of magnetic orders. A method with structure_from starts from that ground state, whose runs its time leaves out, and so does one with relaxed_again_from, which then relaxes the crystal by its own method. Runs on elements and free atoms, which many crystals share, are mostly left out too. Machines differ, so like runs' times can differ severalfold. K-points are counted before symmetry."], "calculated": {"the local density approximation": [{"method": "LDA", "program": "our DFT code", "values": {"volume": 96.37, "a": 7.278}, "vCPU_hours": 0.013, "longest_run": "Our DFT code, LDA relaxation (1 atom, 9×9×9 k-mesh, 6 steps): 5 s on 4 vCPUs (AMD EPYC)"}], "GGAs": [{"method": "AM05", "program": "VASP 6.6.1", "values": {"volume": 117.97, "a": 7.785}}, {"method": "BLYP", "program": "our DFT code", "values": {"volume": 125.06, "a": 7.938}, "vCPU_hours": 0.016, "longest_run": "Our DFT code, BLYP relaxation (1 atom, 9×9×9 k-mesh, 6 steps): 6 s on 4 vCPUs (AMD EPYC)"}, {"method": "PBE", "program": "our DFT code", "values": {"volume": 117.48, "a": 7.775}, "vCPU_hours": 0.0089, "longest_run": "Our DFT code, PBE relaxation (1 atom, 12×12×12 k-mesh, 4 steps): 4 s on 4 vCPUs (AMD EPYC)"}, {"method": "PBEsol", "program": "our DFT code", "values": {"volume": 109.05, "a": 7.584}, "vCPU_hours": 0.011, "longest_run": "Our DFT code, PBEsol relaxation (1 atom, 9×9×9 k-mesh, 5 steps): 4 s on 4 vCPUs (AMD EPYC)"}, {"method": "revPBE", "program": "our DFT code", "values": {"volume": 129.7, "a": 8.035}, "vCPU_hours": 0.014, "longest_run": "Our DFT code, revPBE relaxation (1 atom, 9×9×9 k-mesh, 6 steps): 5 s on 4 vCPUs (AMD EPYC)"}, {"method": "RPBE", "program": "our DFT code", "values": {"volume": 132.16, "a": 8.086}, "vCPU_hours": 0.016, "longest_run": "Our DFT code, RPBE relaxation (1 atom, 9×9×9 k-mesh, 6 steps): 6 s on 4 vCPUs (AMD EPYC)"}], "GGAs with dispersion forces": [{"method": "BEEF-vdW", "program": "VASP 6.6.1", "values": {"volume": 123.02, "a": 7.895}}, {"method": "optB86b-vdW", "program": "VASP 6.6.1", "values": {"volume": 105.74, "a": 7.506}}, {"method": "optB88-vdW", "program": "VASP 6.6.1", "values": {"volume": 103.85, "a": 7.461}}, {"method": "PBE+D3", "program": "our DFT code", "values": {"volume": 110.58, "a": 7.619}, "vCPU_hours": 0.012, "longest_run": "Our DFT code, PBE+D3 relaxation (1 atom, 9×9×9 k-mesh, 5 steps): 4 s on 4 vCPUs (AMD EPYC)"}, {"method": "rev-vdW-DF2", "program": "VASP 6.6.1", "values": {"volume": 107.54, "a": 7.549}}, {"method": "revPBE+D3", "program": "our DFT code", "values": {"volume": 118.65, "a": 7.8}, "vCPU_hours": 0.016, "longest_run": "Our DFT code, revPBE+D3 relaxation (1 atom, 12×12×12 k-mesh, 4 steps): 5 s on 4 vCPUs (AMD EPYC)"}, {"method": "rVV10", "program": "VASP 6.6.1", "values": {"volume": 101.3, "a": 7.4}}, {"method": "vdW-DF-cx", "program": "VASP 6.6.1", "values": {"volume": 110.57, "a": 7.619}}, {"method": "vdW-DF2", "program": "VASP 6.6.1", "values": {"volume": 108.43, "a": 7.57}}, {"method": "vdW-DF3-opt2", "program": "VASP 6.6.1", "values": {"volume": 105.38, "a": 7.498}}], "meta-GGAs": [{"method": "LAK", "program": "VASP 6.6.1", "values": {"volume": 118.27, "a": 7.792}}, {"method": "MS2", "program": "VASP 6.6.1", "values": {"volume": 120.82, "a": 7.848}}, {"method": "revTPSS", "program": "VASP 6.6.1", "values": {"volume": 120.13, "a": 7.833}}, {"method": "r²SCAN", "program": "our DFT code", "values": {"volume": 124.5, "a": 7.926}, "vCPU_hours": 0.024, "longest_run": "Our DFT code, r²SCAN relaxation (1 atom, 9×9×9 k-mesh, 5 steps): 9 s on 4 vCPUs (AMD EPYC)"}, {"method": "r²SCAN", "program": "VASP 6.6.1", "values": {"volume": 124.07, "a": 7.917}}, {"method": "r²SCAN+D3", "program": "our DFT code", "values": {"volume": 121.12, "a": 7.854}, "vCPU_hours": 0.024, "longest_run": "Our DFT code, r²SCAN+D3 relaxation (1 atom, 9×9×9 k-mesh, 5 steps): 8 s on 4 vCPUs (AMD EPYC)"}, {"method": "r²SCAN+D4", "program": "our DFT code", "values": {"volume": 123.07, "a": 7.896}, "vCPU_hours": 0.023, "longest_run": "Our DFT code, r²SCAN+D4 relaxation (1 atom, 9×9×9 k-mesh, 5 steps): 8 s on 4 vCPUs (AMD EPYC)"}, {"method": "r²SCAN+rVV10", "program": "our DFT code", "values": {"volume": 118.42, "a": 7.795}, "vCPU_hours": 0.044, "longest_run": "Our DFT code, r²SCAN+rVV10 relaxation (1 atom, 9×9×9 k-mesh, 5 steps): 16 s on 4 vCPUs (AMD EPYC)"}], "hybrid functionals": [{"method": "B3LYP", "program": "our DFT code", "values": {"volume": 124.48, "a": 7.926}, "vCPU_hours": 0.17, "longest_run": "Our DFT code, B3LYP relaxation (1 atom, 7×7×7 k-mesh, 2 steps): 32 s on 16 vCPUs (AMD EPYC)"}, {"method": "HSE06", "program": "our DFT code", "values": {"volume": 120.95, "a": 7.85}, "vCPU_hours": 0.34, "longest_run": "Our DFT code, HSE06 relaxation (1 atom, 7×7×7 k-mesh, 4 steps): 70 s on 16 vCPUs (Intel Xeon)"}, {"method": "HSE06+D3", "program": "our DFT code", "values": {"volume": 109.22, "a": 7.588}, "vCPU_hours": 0.44, "longest_run": "Our DFT code, HSE06+D3 relaxation (1 atom, 7×7×7 k-mesh, 5 steps): 86 s on 16 vCPUs (Intel Xeon)"}, {"method": "HSEsol", "program": "our DFT code", "values": {"volume": 114.83, "a": 7.716}, "vCPU_hours": 0.29, "longest_run": "Our DFT code, HSEsol relaxation (1 atom, 7×7×7 k-mesh, 5 steps): 58 s on 16 vCPUs (AMD EPYC)"}, {"method": "PBE0", "program": "our DFT code", "values": {"volume": 121.93, "a": 7.872}, "vCPU_hours": 0.28, "longest_run": "Our DFT code, PBE0 relaxation (1 atom, 7×7×7 k-mesh, 4 steps): 56 s on 16 vCPUs (AMD EPYC)"}, {"method": "r²SCAN0", "program": "our DFT code", "values": {"volume": 125.38, "a": 7.945}, "vCPU_hours": 0.28, "longest_run": "Our DFT code, r²SCAN0 relaxation (1 atom, 7×7×7 k-mesh, 4 steps): 56 s on 16 vCPUs (AMD EPYC)"}, {"method": "r²SCANh", "program": "our DFT code", "values": {"volume": 124.48, "a": 7.926}, "vCPU_hours": 0.17, "longest_run": "Our DFT code, r²SCANh relaxation (1 atom, 7×7×7 k-mesh, 2 steps): 32 s on 16 vCPUs (AMD EPYC)"}]}, "without_a_value": [{"methods": ["SCAN in VASP"], "why": "It gave no result. The electrons did not reach self-consistency."}, {"methods": ["OFR2 in VASP"], "why": "Our set-up doesn't run it."}], "notes_on_the_results": {"notes": ["The starting structure is a calculated one from the Materials Project, with 1 atom in the primitive cell."]}}